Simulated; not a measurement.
{"property": "core-level binding energies and their shifts (XPS)", "surface": "hydroxylated monoclinic ZrO₂(-111), with 4.5 bridging OH per nm²", "species": "EtSH (ethanethiol), adsorbed whole. Its S is bonded to 1 Zr of the surface. It donates 1 hydrogen bond.", "structure_from": "r²SCAN+rVV10 in our DFT code relaxed it, after a search with a learned potential. It's the lowest structure found in which the adsorbate stays whole, but the search also met a lower product of a reaction. In that functional it lies at -0.92 eV from the clean slab and the free adsorbate.", "series": ["Core levels after adsorption of H2S and the thiols, RSH, on hydroxylated monoclinic ZrO₂(-111), with 4.5 bridging OH per nm², changing the group R", "Core levels after adsorption of ethyl compounds, EtX, on hydroxylated monoclinic ZrO₂(-111), with 4.5 bridging OH per nm², changing the head group X", "Core levels after adsorption of EtSH on hydroxylated crystalline oxides, changing the oxide", "Core levels after adsorption of EtSH on monoclinic ZrO₂(-111), changing how the surface is ended"], "slab": "The slab was cut from the bulk crystal, with 3 trilayers, of which the lowest is held. Water was split on it, at places that were sought with the learned potential PET-MAD and ranked in r²SCAN+rVV10. Its back has the same ending, which is held too. Here its cell has 18 H, 78 O, 36 Zr, 2 C and S in all, on 1.33 nm², which makes 0.75 of the added species per nm². Every OH bridges two Zr, whereas half of those on the like face of HfO₂ are terminal, so the two differ in their sites as well as their cation.", "definition": "A binding energy is the energy that takes one electron out of that atom's core shell, with the other electrons relaxed and the nuclei held, as in the main line of an X-ray photoelectron spectrum (XPS). It counts from the clean face's vacuum level, with the substrate's own lines held where they are on the clean face, as spectra are aligned in practice. A measured spectrum counts from the sample's Fermi level, and so lies several eV lower, so it's the distances between the lines here, the substrate's included, that compare with one. A shift is this line less the other, so that a positive one is a higher binding energy. Its initial-state part is the change in the depth of the shell's Kohn–Sham level without a hole, and its final-state part is the rest, which is negative where the hole is better screened. Satellites, multiplets and vibrations are left out.", "method": "Plane-wave PAW DFT in VASP 6.6.1, in r²SCAN, HSE06 and PBEsol, all on that one structure, with a cutoff of 450 eV, real-space projectors, Gaussian smearing of 0.05 eV, the Γ point, and the Coulomb kernel cut off across the vacuum. The PAW files are H, O, Zr_sv, C and S_GW. Each energy is the difference of two self-consistent total energies, with and without the hole (ΔSCF). The hole is spherical and has no spin, and the rest of the core is frozen. The runs have no spin. The electron leaves the slab. Our own classical correction turns the thin slab, with a hole in every cell, into a thick solid with one hole. It treats the hole as a charge in a layered dielectric (after Komsa and Pasquarello, Phys. Rev. Lett. 110, 095505, 2013), whose permittivity is the slab's own answer to a field in r²SCAN. With a hole the bands' fillings are held, with few or no empty bands, so VASP's warnings of too few bands and of their order are expected. The energy is minimised until a step gains under 3 meV, or for at most 16 steps (twice, if those still gain over 30), in PBEsol from the ground state's orbitals, and then in each other functional from the last one's. That aims at the state which grows out of the ground state, though where the hole pulls an empty level down, electrons can drift into it. Charges are Bader's, from critic2, and count the hole's own. They're only a rough guide to a shift, since a hole makes its atom's basin swell, and the border between two atoms of one element moves easily. So a species' gain of Bader electrons overstates what the hole draws from the slab, most of all where its atom is bonded to the surface. A bond here is a distance within about 0.4 Å of the sum of two covalent radii.", "scale": "The calculation gives only differences, so each functional is made to match one measured line of each element, which no shift depends on: S 2p3/2 at 170.2 eV in H2S gas (as given by Jolly, 1980); C 1s at 290.84 eV in CH4 gas (as given by Wang and Chong, 2025); Zr 3d5/2 at 178.8 eV from the Fermi level in zirconium (as given by the X-Ray Data Booklet), with HSE06 made to match r²SCAN on ZrCl4 gas instead; O 1s at 539.9 eV in H2O gas (as given by Ozaki et al., 2016). ", "known_errors": "Our lab check was on OH, water and small molecules on oxides, half of them on TiO₂. r²SCAN missed 14 measured shifts between two lines of one element in one sample by 0.30 eV on average, or 11% of their mean size (HSE06 by 0.31 eV and PBEsol by 0.29 eV), and by 1.1 at most, and had the right sign in 14 of the 14 of 0.2 eV or more. It missed 4 distances between lines of unlike elements by 0.34 eV on average, or 0.16% (HSE06 by 0.26 eV and PBEsol by 0.53 eV), and by 0.5 at most. That met our own marks. It had no case like this one, with such a species on this sort of substrate, so these values' errors may be larger. A transition metal's own line in a compound is less sure: r²SCAN missed 6 measured shifts of Ti, Cr, Fe and Co between gases by 0.45 eV on average, or 18% (HSE06 by 0.30 eV). The scale of Zr is set in a metallic crystal, and carries over to other materials less well. On such scales r²SCAN's binding energies of gases were off from measurements by -0.1 to +0.1 eV for Sn, -1.2 to -0.3 eV for Ti, -1.1 to -0.3 eV for Cr, +0.3 to +0.4 eV for Fe and +0.2 to +0.9 eV for Co (at most 0.3%), and no other element was tested. A distance between such a line and another element's has that error too, and shifts between like compounds should be surer. On the molecules by which we chose the PAW files, r²SCAN's shifts differed on average from those of all-electron PySCF, whose whole core relaxes, by 0.29 eV for S (6%; 6 molecules; 0.05 eV in the final-state part alone), 0.05 eV for C (1%; 10 molecules; 0.03 eV in the final-state part alone), 0.05 eV for Zr (2%; 4 molecules; 0.05 eV in the final-state part alone) and 0.03 eV for O (2%; 8 molecules; 0.05 eV in the final-state part alone). In tests on a few insulators and semiconductors, a line moved by 0.03 eV on average and 0.16 at most with the holes twice as far apart, at the same coverage (21 holes, in PBEsol); by 0.03 eV on average and 0.10 at most with a thicker slab (9 holes, in PBEsol); by 0.01 eV on average and 0.08 at most with a finer k-mesh (15 holes, in PBEsol); by 0.03 eV on average and 0.13 at most with a cutoff of 600 eV and exact projectors (9 holes, in r²SCAN). Between our thin slabs of one compound, the distance of the substrate's own lines from each other varies by up to about 0.4 eV (0.7 in SrTiO₃). No shift of a surface species from a free molecule was checked against measurements, and such a one also has the error of the face's vacuum level. The lines are for this coverage, and include the field of the species in the other cells. In three PBEsol tests outside metals, a quarter of the coverage moved a line by 0.14 to 0.37 eV, or 14 to 27% of the species' change to the vacuum level. A line also depends on its structure: bonds 0.02 Å shorter moved one molecule's Hf 4f by 0.22 eV.", "substrate": {"about": "Its own lines are of a hole on one atom near the clean slab's middle, which is only 5 Å under its outermost atoms, moved by their initial-state shifts to the mean of that element's atoms there.", "binding_energy_eV": {"Zr 3d5/2": {"r²SCAN": 186.1, "HSE06": 186.12, "PBEsol": 185.78}, "O 1s": {"r²SCAN": 534.66, "HSE06": 534.63, "PBEsol": 534.83}}, "standard_deviation_of_those_atoms'_levels_in_r²SCAN_eV": {"Zr": 0.05, "O": 0.22}, "electronic_permittivity_in_the_slab's_middle_in_r²SCAN": 4.9, "change_of_the_vacuum_level_from_the_clean_face's_in_r²SCAN_eV": -0.26}, "lines": [{"line": "S 2p3/2", "atom": "S1", "which_is": "S in EtSH, bonded to H and C, and to Zr of the surface", "atoms_like_it_with_itself": 1, "bond_lengths_ang": {"H": [1.36], "C": [1.83], "surface Zr": [2.9]}, "hydrogen_bonds": ["donated to O, 2.08 Å from the H"], "height_over_the_clean_face's_outermost_heavy_atom_ang": 1.2, "binding_energy_eV": {"r²SCAN": 168.15, "HSE06": 168.22, "PBEsol": 168.14}, "shifts": [{"from": "free EtSH's S bonded to H and C", "eV": {"r²SCAN": -1.02, "HSE06": -0.97, "PBEsol": -1.07}, "initial-state_part_in_r²SCAN_eV": 0.56, "final-state_part_in_r²SCAN_eV": -1.58}], "in_r²SCAN": {"bader_charge_without_and_with_the_hole_e": [-0.13, -0.12], "species'_gain_of_bader_electrons_with_the_hole": 0.18, "correction_for_the_hole's_images_already_included_eV": 2.64}}, {"line": "C 1s", "atom": "C2", "which_is": "C in EtSH, bonded to 2 H, C and S", "atoms_like_it_with_itself": 1, "bond_lengths_ang": {"H": [1.09, 1.09], "C": [1.52], "S": [1.83]}, "height_over_the_clean_face's_outermost_heavy_atom_ang": 2.0, "binding_energy_eV": {"r²SCAN": 290.41, "HSE06": 290.47, "PBEsol": 290.38}, "shifts": [{"from": "free EtSH's C bonded to 2 H, C and S", "eV": {"r²SCAN": -1.13, "HSE06": -1.08, "PBEsol": -1.2}, "initial-state_part_in_r²SCAN_eV": 0.19, "final-state_part_in_r²SCAN_eV": -1.32}], "in_r²SCAN": {"bader_charge_without_and_with_the_hole_e": [-0.04, -1.08], "species'_gain_of_bader_electrons_with_the_hole": 0.14, "correction_for_the_hole's_images_already_included_eV": 2.73}}, {"line": "C 1s", "atom": "C3", "which_is": "C in EtSH, bonded to 3 H and C", "atoms_like_it_with_itself": 1, "bond_lengths_ang": {"H": [1.09, 1.09, 1.09], "C": [1.52]}, "height_over_the_clean_face's_outermost_heavy_atom_ang": 2.3, "binding_energy_eV": {"r²SCAN": 290.08, "HSE06": 290.11, "PBEsol": 290.04}, "shifts": [{"from": "free EtSH's C bonded to 3 H and C", "eV": {"r²SCAN": -0.83, "HSE06": -0.8, "PBEsol": -0.88}, "initial-state_part_in_r²SCAN_eV": 0.31, "final-state_part_in_r²SCAN_eV": -1.14}], "in_r²SCAN": {"bader_charge_without_and_with_the_hole_e": [0.0, -1.09], "species'_gain_of_bader_electrons_with_the_hole": 0.1, "correction_for_the_hole's_images_already_included_eV": 2.81}}, {"line": "Zr 3d5/2", "atom": "Zr4", "which_is": "surface Zr bonded to 6 O, and to S of the species", "atoms_like_it_with_itself": 1, "bond_lengths_ang": {"O": [2.03, 2.06, 2.1, 2.1, 2.23, 2.33], "species S": [2.9]}, "height_over_the_clean_face's_outermost_heavy_atom_ang": -1.6, "binding_energy_eV": {"r²SCAN": 185.84, "HSE06": 185.85, "PBEsol": 185.54}, "shifts": [{"from": "the substrate's own line", "eV": {"r²SCAN": -0.26, "HSE06": -0.27, "PBEsol": -0.25}, "initial-state_part_in_r²SCAN_eV": -0.32, "final-state_part_in_r²SCAN_eV": 0.06}], "in_r²SCAN": {"bader_charge_without_and_with_the_hole_e": [2.62, 2.66], "correction_for_the_hole's_images_already_included_eV": 2.26}}], "agreement_of_the_functionals": {"shifts_whose_sign_they_agree_on": 4, "shifts_whose_sign_they_disagree_on": 0, "their_mean_span": "0.08 eV, or 10% of the shifts' mean size"}, "clean_face's_top_atoms'_binding_energies_in_r²SCAN_eV": ["Zr bonded to 7 O, 1.2 Å deep: 186.55", "Zr bonded to 6 O, 1.7 Å deep: 185.88", "Zr bonded to 7 O, 2.0 Å deep: 186.24"], "structure": {"about": "In Å, with z along the outward normal. The atoms with lines are numbered, and the rest of the species and the slab's nearest atoms follow.", "cell_ang": [[11.97, 0.0, 0.0], [-4.981, 11.115, 0.0], [0.0, 0.0, 24.0]], "atoms": ["S1 0.00 0.00 0.00", "C2 -1.51 0.66 0.80", "C3 -2.44 -0.49 1.11", "Zr4 -0.70 -0.29 -2.80", "H -3.37 -0.11 1.54", "H -2.68 -1.06 0.21", "H -2.00 -1.19 1.83", "H -1.95 1.40 0.13", "H -1.20 1.17 1.72", "H 0.57 1.18 -0.33", "O -0.75 -0.67 -4.79", "O -1.12 1.71 -2.51", "O 1.40 2.71 -1.47", "O 1.30 0.33 -2.99", "O -1.98 -1.82 -2.14", "O 0.55 -2.10 -2.46", "H -4.41 -0.33 -1.00", "O -2.85 0.19 -3.54", "O -2.30 3.30 -1.22", "H 2.94 0.33 -0.82", "H 1.91 3.36 -0.98", "H -3.44 -3.39 -0.83", "O -4.91 -0.99 -1.49", "H -2.76 4.05 -0.83", "O 3.37 -0.43 -1.23", "Zr 2.47 -1.47 -2.95", "O -2.97 -4.14 -1.22", "Zr -2.50 0.30 -5.65", "Zr -3.18 2.24 -2.94", "Zr -3.77 -1.78 -3.23", "Zr -0.33 3.71 -2.50", "Zr -0.99 -3.72 -2.48"]}, "run_times": ["the ground state of a slab in VASP, in PBEsol and then r²SCAN and then HSE06, with its answer to a field (135 atoms): 4,000 s on 16 vCPUs (AMD EPYC).", "a core hole of a slab in VASP, in PBEsol and then r²SCAN and then HSE06, 4 runs (135 atoms): 2,214 to 2,661 s each on 16 vCPUs (AMD EPYC, Intel Xeon)."]}